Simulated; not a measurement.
{"formula": "Ba2AuSn", "space_group": "P2_1/m", "property": "relaxed structure and formation energy", "method": {"name": "r²SCAN", "program": "dft", "known_error": "On alloys and other crystals with few anions or none in our tests, it missed measured formation enthalpies by 0.05 eV per atom and volumes by 1.5% on average. Its competing phases and elements may have used any of our builds. Put on one zero, their energies agreed within 0.13 meV per atom in nine of ten, but about one magnetic run in fifty ended in another state."}, "notes": ["A learned potential took the relaxation's first steps, and DFT finished it. No distortion of lower symmetry was looked for, except any that an order of spins or orbitals brings, so the crystal may be unstable against one.", "The values with spin–orbit coupling rest on a further run, with no atom moved. All the others leave it out.", "The hull is built from a list of measured and predicted phases of these elements, in the same method. Most of those were relaxed by a learned potential and then loosely by DFT, which in a few left the potential's cell as it was.", "In our tests the cohesive energies of 22 transition metals missed by 0.4 eV per atom on average, and a compound carries its elements' errors in proportion.", "The states at the Fermi level are averaged over about 0.1 eV.", "A label such as Ba1 counts that element's sites, in the structure's order.", "The formation energy is relative to bcc Ba, fcc Au and grey Sn.", "Our list of phases has no other structure of this formula, so none was compared.", "r²SCAN puts grey tin, the reference for Sn, about 0.1 eV per atom too far below white tin, the metal (against the real difference in Mehl et al., arXiv:2010.07168). So a metal's formation energy can be about 0.1 eV too high for each Sn atom, as our fit to measured intermetallics also finds, with a wide scatter. That changes its energy above the hull only where elemental Sn is a competing phase."], "values": {"formation_energy_eV_per_atom": -0.744, "energy_above_hull_meV_per_atom": 73, "cohesive_energy_eV_per_atom": 3.43, "band_gap_eV": 0.0, "states_at_fermi_level_per_eV_per_atom": 0.6, "unenhanced_sommerfeld_coefficient_mJ_per_K2_per_mol_of_atoms": 1.42, "density_g_per_cm3": 6.58, "volume_Å3_per_atom": 37.23, "magnetic_order": "none", "formation_energy_with_spin_orbit_eV_per_atom": -0.746, "band_gap_with_spin_orbit_eV": 0.0, "states_at_fermi_level_with_spin_orbit_per_eV_per_atom": 0.6, "dimensions_of_bonding": 3, "is_polar": false, "nearest_neighbours_Å": {"Au–Sn": 2.92, "Ba–Au": 3.43}, "neighbours": {"Ba1": "3 Au (1 at 3.48 and 2 at 3.60 Å), 4 Sn (1 at 3.52, 1 at 3.59 and 2 at 3.63 Å) and 6 Ba (2 at 4.22, 2 at 4.42 and 2 at 4.52 Å)", "Ba2": "4 Au (1 at 3.43, 2 at 3.56 and 1 at 3.79 Å), 3 Sn (1 at 3.53 and 2 at 3.60 Å) and 6 Ba (2 at 4.30, 2 at 4.31 and 2 at 4.42 Å)", "Au": "2 Sn at 2.92 Å (116° apart) and 7 Ba at 3.43 to 3.79 Å", "Sn": "2 Au at 2.92 Å (116° apart) and 7 Ba at 3.52 to 3.63 Å"}, "lowest_mixture_of_other_formulas": [{"formula": "BaAu", "space_group": "Pnma", "share_of_atoms": 0.5, "formation_energy_eV_per_atom": -0.789, "structure_is_from": "the Materials Project"}, {"formula": "BaSn", "space_group": "Cmcm", "share_of_atoms": 0.5, "formation_energy_eV_per_atom": -0.846, "structure_is_from": "the Materials Project"}], "energy_above_that_mixture_meV_per_atom": 73}, "structure": {"cell": {"a": 6.647, "b": 4.956, "c": 9.576, "beta": 109.25}, "sites": [["Ba", "2e", 0.1989, 0.25, 0.4235], ["Ba", "2e", 0.7205, 0.25, 0.9369], ["Au", "2e", 0.176, 0.25, 0.7811], ["Sn", "2e", 0.6378, 0.25, 0.2829]], "relaxed_in": "r²SCAN", "before_relaxation": {"source": "a calculated one from the Alexandria database", "space_group": "P2_1/m", "cell": {"a": 6.706, "b": 4.974, "c": 9.623, "beta": 109.37}, "sites": [["Ba", "2e", 0.2, 0.25, 0.4231], ["Ba", "2e", 0.7194, 0.25, 0.9358], ["Au", "2e", 0.1701, 0.25, 0.7827], ["Sn", "2e", 0.6381, 0.25, 0.2838]]}}, "notes_on_the_results": {"notes": ["No moments survive from a start with parallel spins."]}, "run_times": {"relaxation_and_ground_state": ["The learned potential PET-MAD, first guess at the structure, which DFT may not use (8 atoms): 10 s on 4 vCPUs (AMD EPYC).", "r²SCAN single point, 2 runs (8 atoms): 21 s (120 k-points, light settings) and 30 s (36 k-points, spin-polarised) on 4 vCPUs (Intel Xeon).", "r²SCAN single point (8 atoms, 120 k-points, spin-polarised, light settings): 12 s on 16 vCPUs (Intel Xeon).", "r²SCAN relaxation, 2 runs (8 atoms): 17 s (140 k-points, 6 steps) and 34 s (288 k-points, 5 steps) on 16 vCPUs (Intel Xeon).", "r²SCAN single point with band energies (8 atoms, 144 k-points, bands at 256 k-points): 58 s on 16 vCPUs (Intel Xeon).", "r²SCAN single point with density of states (8 atoms, 72 k-points, 576-point k-mesh for the density of states): 22 s on 16 vCPUs (Intel Xeon).", "r²SCAN+SOC single point with density of states (8 atoms, 72 k-points, 576-point k-mesh for the density of states): 28 s on 16 vCPUs (Intel Xeon).", "Together these used 50 vCPU-minutes."]}}